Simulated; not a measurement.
{"formula": "Na2SO3", "space_group": "P-3", "property": "the cohesive energy", "method": {"name": "diffusion Monte Carlo on cohesion, starting from the crystal as relaxed in r²SCAN", "program": "QMCPACK 4.4.0; Quantum ESPRESSO 7.5", "as_run": ["QMCPACK calculated the energy by diffusion Monte Carlo, with the nodes of LDA's orbitals, for the structure that r²SCAN relaxed, and moved no atom."], "by_quantity": ["cohesive energy: diffusion Monte Carlo"], "in_general": "Fixed-node diffusion Monte Carlo on LDA's orbitals with ccECP pseudopotentials, extrapolated from two supercells and two time steps, without vibrations or spin–orbit coupling. In our tests this set-up missed twelve simple crystals' measurements without zero-point energy (Goldzak et al., 2022) by 0.05 eV per atom on average and 0.12 at most. r²SCAN's average was 0.06. This set-up missed some compounds of Ti or later groups' metals by up to 0.8. Quantum ESPRESSO gives the crystal's orbitals and size corrections, and QMCPACK its energy. The free atoms are QMCPACK's on PySCF's orbitals, or PySCF's alone for H, Li, Be, Na and Mg. Our own scripts extrapolate the energies.", "caveats": ["The error is that of the walks' statistics and of the extrapolation from two supercells to an endless crystal, with an allowance for the fixed nodes and the pseudopotentials. That allowance, 0.06 eV per atom, mostly cancels between two forms of one formula. But a run scatters by about 0.02, or about its statistical error where that is larger, and such scatter doesn't cancel."]}, "notes": ["QMCPACK calculated the energy by diffusion Monte Carlo, with the nodes of LDA's orbitals, for the structure that r²SCAN relaxed, and moved no atom.", "The error is that of the walks' statistics and of the extrapolation from two supercells to an endless crystal, with an allowance for the fixed nodes and the pseudopotentials. That allowance, 0.06 eV per atom, mostly cancels between two forms of one formula. But a run scatters by about 0.02, or about its statistical error where that is larger, and such scatter doesn't cancel. The statistical error is a chosen aim, which longer walks would lower."], "structure": {"cell": {"a": 5.45, "c": 6.051}, "sites": [["Na", "1a", 0, 0, 0], ["Na", "1b", 0, 0, 0.5], ["Na", "2d", "1/3", "2/3", 0.1598], ["S", "2d", "1/3", "2/3", 0.664], ["O", "6g", 0.1213, 0.3809, 0.7669]], "relaxed_in": "r²SCAN", "starting_structure": "a calculated one from the Materials Project"}, "values": {"cohesive_energy_by_diffusion_Monte_Carlo_in_eV_per_atom": 4.03, "correction_by_diffusion_Monte_Carlo_to_the_cohesive_energy_in_eV_per_atom": -0.05}, "notes_on_the_results": {"notes": ["Cohesive energy by diffusion Monte Carlo: 4.03 ± 0.07 eV per atom, from free atoms with the same pseudopotentials, without zero-point motion.", "r²SCAN itself gives 4.08 eV per atom, so the correction by diffusion Monte Carlo is −0.05 ± 0.07.", "The walks were in supercells of 12 and 60 atoms at a time step of 0.025 Ha⁻¹, and in the smaller at 0.05 too. Their cohesive energies were first corrected in LDA, by −0.038 and −0.005 eV per atom for their k-points, and by −0.459 and −0.092 for their size, after Kwee, Zhang and Krakauer (2008). The extrapolation to an endless crystal then changes the larger's by +0.025, and that to no time step by −0.047. The walks' statistics alone give an error of 0.013."], "on_the_method": {"uncertainty_of_the_calculation": {"cohesive energy": "0.07 eV per atom"}}}, "run_times": {"this_calculation": ["Quantum ESPRESSO, LDA ground states without and with the KZK finite-size correction (12 atoms, 4×4×4 k-mesh, 420 Ry cutoff): 2.3 min on 16 vCPUs (AMD EPYC)."]}}